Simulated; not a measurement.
{"formula": "Ca4H5Si3B5O20", "space_group": "P1", "property": "Bader charges", "method": {"name": "r²SCAN, with Bader's analysis of the density", "program": "our DFT code", "known_error": "In our tests on over 100 crystals, our DFT code's and VASP's mean charges of an element differed by 0.01 e in the median, and by about 0.3 e at most, in perchlorates, where our DFT code's match a calculation with all the electrons."}, "notes": ["Sites are numbered by element in the order of the structure's list, and are given only where an element's atoms differ by 0.05 e or more.", "A Bader charge is not an oxidation state: in a salt it's usually smaller, and in an alloy it also counts how the atoms share the space.", "Our own script averages the atoms' charges, and gives any maximum of the density on a bond between two like atoms of a non-metal or metalloid to those atoms.", "The remaining notes are on the crystal's structure and ground state.", "The gap in r²SCAN is typically 20 to 30% too narrow, by our tests."], "values": {"mean_charges_e": {"Ca": 1.65, "H": 0.6, "Si": 3.32, "B": 2.43, "O": -1.59}, "charges_of_unlike_sites_e": {"O1": -1.61, "O2": -1.42, "O3": -1.44, "O4": -1.43, "O5": -1.66, "O6": -1.66, "O7": -1.66, "O8": -1.65, "O9": -1.63, "O10": -1.66, "O11": -1.63, "O12": -1.62, "O13": -1.65, "O14": -1.65, "O15": -1.66, "O16": -1.66, "O17": -1.43, "O18": -1.44, "O19": -1.6, "O20": -1.61}, "mean_basin_volumes_Å3": {"Ca": 11.7, "H": 1.9, "Si": 2.7, "B": 1.2, "O": 13.8}}, "structure": {"cell": {"a": 4.787, "b": 7.574, "c": 9.522, "alpha": 89.66, "beta": 89.44, "gamma": 89.46}, "sites": [["Ca", "1a", 0, 0, 0], ["Ca", "1a", 0.0029, 0.2889, 0.503], ["Ca", "1a", 0.9787, 0.7771, 0.3305], ["Ca", "1a", 0.9859, 0.499, 0.8351], ["H", "1a", 0.1876, 0.4575, 0.2306], ["H", "1a", 0.1825, 0.8488, 0.7459], ["H", "1a", 0.4427, 0.8641, 0.1576], ["H", "1a", 0.7981, 0.9232, 0.5889], ["H", "1a", 0.7975, 0.3715, 0.0877], ["Si", "1a", 0.4623, 0.6272, 0.5819], ["Si", "1a", 0.5201, 0.1347, 0.2543], ["Si", "1a", 0.5212, 0.1577, 0.7554], ["B", "1a", 0.4164, 0.9812, 0.5101], ["B", "1a", 0.4211, 0.3115, 0.0112], ["B", "1a", 0.4851, 0.6379, 0.0754], ["B", "1a", 0.5548, 0.7936, 0.8351], ["B", "1a", 0.5621, 0.4896, 0.3172], ["O", "1a", 0.2368, 0.488, 0.6285], ["O", "1a", 0.2423, 0.7994, 0.835], ["O", "1a", 0.2512, 0.487, 0.3244], ["O", "1a", 0.2928, 0.7844, 0.1273], ["O", "1a", 0.2953, 0.8053, 0.523], ["O", "1a", 0.3088, 0.0595, 0.3785], ["O", "1a", 0.3114, 0.2362, 0.8797], ["O", "1a", 0.3131, 0.1949, 0.1264], ["O", "1a", 0.3131, 0.4902, 0.0294], ["O", "1a", 0.3183, 0.0904, 0.6281], ["O", "1a", 0.6629, 0.7097, 0.9612], ["O", "1a", 0.6675, 0.5868, 0.1956], ["O", "1a", 0.6624, 0.6946, 0.7098], ["O", "1a", 0.6698, 0.567, 0.4497], ["O", "1a", 0.6653, 0.9767, 0.8242], ["O", "1a", 0.6792, 0.3067, 0.3151], ["O", "1a", 0.7281, 0.9747, 0.5025], ["O", "1a", 0.7329, 0.3044, 0.0076], ["O", "1a", 0.7335, 0.9846, 0.2028], ["O", "1a", 0.7566, 0.2891, 0.7061]], "relaxed_in": "r²SCAN", "starting_structure": "a calculated one from the Materials Project"}, "ground_state": {"method": "r²SCAN", "program": "our DFT code", "energy_above_hull_meV_per_atom": 2, "magnetic_order": "none"}, "run_times": {"this_property": ["Our DFT code, r²SCAN single point with Bader charges (37 atoms, 108 k-points): 43 s on 16 vCPUs (AMD EPYC)."]}}